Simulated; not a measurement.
{"material": "rutile TiO₂ with 1 Mg for Ti and 2 Sb for Ti in 16 formula units, in the lowest arrangement found, stress-free", "wanted": "its energy against competing phases", "series": ["rutile TiO₂ with 1 Mg for Ti in 16 formula units, made neutral, in the lowest arrangement found, stress-free: what makes it neutral changes", "rutile TiO₂ with 1 Mg for Ti and 2 M for Ti in 16 formula units, in the lowest arrangement found, stress-free: M changes", "rutile TiO₂ with n times 1 Mg for Ti and 2 Sb for Ti, in the lowest arrangement found, stress-free: the share changes", "rutile TiO₂ with 1 M for Ti and 2 Sb for Ti in 16 formula units, in the lowest arrangement found, stress-free: M changes"], "method": "Plane-wave PAW DFT in VASP 6.6.1 (a patched build, r10), at 0 K and without spin, in a neutral periodic cell, Ti₁₃MgSb₂O₃₂. It has a cutoff of 600 eV, mostly the GW potentials, a correction for Pulay stress, and 8 k-points, moved a quarter of a step off Γ. The learned potential PET-MAD relaxed all 27 distinct arrangements of the added and missing atoms. It then searched for distortions from 201 shaken starts, and PBEsol relaxed its lowest 7 minima and went on from the lowest. The arrangements had two searches, of which the second and longer favoured symmetric ones, and replaced the first only if PBEsol put it 3 meV per formula unit lower. Each functional relaxed the atoms and the lattice itself, and went on downhill wherever a vibration at Γ was unstable, alone or with a strain, whose stiffness was taken from the learned potential. So only distortions with this cell's period were tried. Each other phase has its own search and relaxations, in a cell and on a k-mesh of its own. The α-PbO₂-type cell had no test of its vibrations in DFT. HSE06's energies are for the r²SCAN+rVV10 structures, as PBEsol's on a fine k-mesh plus the hybrid's change from it on a coarse one.", "definitions": "A formula unit is that of the undoped host, TiO₂, with its share of any added or missing atoms. Energies have no zero-point or thermal part, and no surfaces. A cell's framework is the bonds of the cations on Ti's sites, up to 1.3 times each one's mean length. The cell counts as its phase while it keeps most of the ideal framework's bonds, gains few others, and keeps roughly its shape, so it may be tilted, distorted, or rebuilt around a dopant. Coordinations are Hoppe's effective ones.", "known_errors": ["Against measurements, where the first method is judged by marks that were set beforehand.", "The enthalpy from undoped rutile to anatase, brookite and α-PbO₂-type TiO₂, in r²SCAN+rVV10, PBEsol, the LDA and HSE06: 3 changes are off by 169%, 287%, 240% and 305% of their mean size (mark 50%); the sign is right in 0, 0, 0 and 0 of 3 (mark 100%). That misses.", "Every method here puts undoped anatase, brookite and α-PbO₂-type TiO₂ below rutile, though all three are measured to lie above it.", "In four cases, finer k-meshes moved these energies by up to 1.5 meV per formula unit (6% of that difference), and HSE06's by up to 4 meV (1% of that one).", "A doped cell is one arrangement, and not an average over them. So the arrangement, and the cell's shape, can decide the sign of a change, and of a trend with the share.", "The learned potential slightly favours polar forms. Of the first 135 cells that were searched again from another seed, two ended lower, by 1 and 4 meV per formula unit. "], "the anatase phase's energy over the rutile one's, in meV per formula unit": {"r²SCAN+rVV10": 52.2, "PBEsol": -10.4, "LDA": 21.2, "HSE06": -37.4, "methods_agree_on_the_sign": "no"}, "the α-PbO₂-type phase's energy over the rutile one's, in meV per formula unit": {"r²SCAN+rVV10": -10.4, "PBEsol": -8.8, "LDA": -15.7, "HSE06": 6.3, "methods_agree_on_the_sign": "no"}, "changes": {"from": "rutile TiO₂, stress-free", "the anatase phase's energy over the rutile one's, in meV per formula unit": {"r²SCAN+rVV10": 56.5, "PBEsol": 52.4, "LDA": 55.8, "HSE06": 53.9, "methods_agree_on_the_sign": "yes"}, "the α-PbO₂-type phase's energy over the rutile one's, in meV per formula unit": {"r²SCAN+rVV10": 16.2, "PBEsol": 13.6, "LDA": 12.8, "HSE06": 12.5, "methods_agree_on_the_sign": "yes"}}, "each_phase_in_r²SCAN+rVV10": {"rutile": {"space_group": "Cm", "a_b_c_A": [4.604, 4.604, 2.977], "volume_per_formula_unit_A3": 31.55, "mean_bond_A_and_coordination": {"Ti": [1.954, 5.9], "Sb": [1.973, 6.0], "Mg": [2.03, 6.0]}, "framework's_bonds": {"ideal": 96, "lost": 0, "new": 0}, "largest_shift_from_an_ideal_site_A": 0.11, "HSE06_gap_eV": 3.41}, "anatase": {"space_group": "C2", "a_b_c_A": [3.799, 3.799, 9.622], "volume_per_formula_unit_A3": 34.72, "mean_bond_A_and_coordination": {"Sb": [1.964, 6.0], "Ti": [1.946, 5.9], "Mg": [2.047, 5.9]}, "framework's_bonds": {"ideal": 96, "lost": 0, "new": 0}, "largest_shift_from_an_ideal_site_A": 0.11, "HSE06_gap_eV": 3.94}, "α-PbO₂-type": {"space_group": "C2", "a_b_c_A": [4.554, 5.526, 4.926], "volume_per_formula_unit_A3": 31.0, "mean_bond_A_and_coordination": {"Ti": [1.942, 5.5], "Mg": [2.054, 5.9], "Sb": [1.977, 6.0]}, "framework's_bonds": {"ideal": 96, "lost": 0, "new": 0}, "largest_shift_from_an_ideal_site_A": 0.14, "HSE06_gap_eV": 3.9}}, "run_times": ["a search with the learned potential PET-MAD, 3 runs (48 atoms): 212 to 358 s each on 16 vCPUs (AMD EPYC, Intel Xeon).", "a search with the learned potential PET-MAD, 3 runs (48 atoms): 182 to 475 s each on 32 vCPUs (AMD EPYC, Intel Xeon).", "PBEsol relaxation in VASP, 28 runs (48 atoms): 97 to 1,350 s each on 32 vCPUs (AMD EPYC, Intel Xeon).", "PBEsol forces on displaced atoms in VASP, 44 runs (48 atoms): 1,261 to 2,810 s each on 32 vCPUs (AMD EPYC, Intel Xeon).", "r²SCAN+rVV10 relaxation in VASP, 6 runs (48 atoms): 602 to 2,404 s each on 32 vCPUs (AMD EPYC, Intel Xeon).", "PBEsol permittivity and Born charges by perturbation theory in VASP, 3 runs (48 atoms): 3,131 to 4,039 s each on 32 vCPUs (AMD EPYC).", "r²SCAN+rVV10 forces on displaced atoms in VASP, 11 runs (48 atoms): 1,262 to 2,265 s each on 32 vCPUs (AMD EPYC, Intel Xeon).", "r²SCAN+rVV10 relaxation under constant forces in VASP, 6 runs (48 atoms): 1,718 to 2,541 s each on 32 vCPUs (AMD EPYC, Intel Xeon).", "r²SCAN+rVV10 levels on a fine mesh in VASP (48 atoms): 1,008 s on 32 vCPUs (AMD EPYC).", "PBEsol relaxation under constant forces in VASP, 4 runs (48 atoms): 539 to 1,326 s each on 32 vCPUs (AMD EPYC).", "PBEsol levels on a fine mesh in VASP, 4 runs (48 atoms): 640 to 1,122 s each on 32 vCPUs (AMD EPYC).", "LDA relaxation in VASP, 3 runs (48 atoms): 131 to 1,183 s each on 32 vCPUs (AMD EPYC).", "LDA forces on displaced atoms in VASP, 4 runs (48 atoms): 239 to 2,506 s each on 32 vCPUs (AMD EPYC).", "LDA permittivity and Born charges by perturbation theory in VASP (48 atoms): 2,765 s on 32 vCPUs (AMD EPYC).", "LDA relaxation under constant forces in VASP, 2 runs (48 atoms): 611 to 1,084 s each on 32 vCPUs (AMD EPYC, Intel Xeon).", "LDA levels on a fine mesh in VASP (48 atoms): 894 s on 32 vCPUs (AMD EPYC).", "HSE06 single point in VASP, 3 runs (48 atoms): 1,157 to 2,292 s each on 32 vCPUs (AMD EPYC).", "dielectric-dependent hybrid single point in VASP (48 atoms): 1,618 s on 32 vCPUs (AMD EPYC)."]}